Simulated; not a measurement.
{"formula": "C22H18Cl2N2Pd", "space_group": "P-1", "property": "orbital make-up of the electronic states", "method": {"name": "r²SCAN+rVV10, with Löwdin's projections of the states", "program": "our DFT code", "known_error": "In our tests on 61 crystals, our DFT code and VASP agreed within 0.05 eV on a centre and 1 point on a share nine times in ten, but another choice of orbitals often changes a share by 10 to 60% of itself, and typically moves a centre by 0.1 eV, or by 0.3 for an early metal's d and 0.7 for a metal's p."}, "notes": ["Our DFT code projects the states on free atoms' orbitals, made orthogonal by Löwdin's method, and our own script averages over energy, so counts and shares are approximate.", "A shell's centre is the mean energy of the middle 80% of its filled states, over all its element's atoms, and its marks are the means around their 10% and 90% points. Its count includes its share of the bonds, so a formally empty shell has one too.", "Energies are from the valence-band top, and states are counted down to −12 eV. A shell may have gaps between its marks, so its centre is a mean and needn't be a level. Weight in a distant band can pull a mark far out, and the centre too.", "The shares of the highest filled and the lowest empty state are means over any states that are degenerate with them. Those within 0.3 eV can differ, since a flatter band nearby can outweigh that state.", "The rest of the states lies in shells that aren't named, such as most elements' outer s, or in no orbital, as between the atoms. Most metals' empty p shells aren't projected on, so their neighbours' counts and shares take in part of that weight.", "The remaining notes are on the crystal's structure and ground state.", "In a crystal of molecules, the gap in r²SCAN+rVV10 was typically 35 to 45% narrower than by G₀W₀ in our tests."], "caution": "Some of these results are doubtful; see the notes after them.", "values": {"filled_shells": {"N 2p": {"electrons_per_atom": 3.5, "centre_eV": -5.44, "lower_mark_eV": -10.3, "upper_mark_eV": -2.0}, "H 1s": {"electrons_per_atom": 0.7, "centre_eV": -5.89, "lower_mark_eV": -10.0, "upper_mark_eV": -3.0}, "Pd 4d": {"electrons_per_atom": 8.7, "centre_eV": -1.59, "lower_mark_eV": -4.6, "upper_mark_eV": -0.2}, "C 2p": {"electrons_per_atom": 2.9, "centre_eV": -4.82, "lower_mark_eV": -9.7, "upper_mark_eV": -1.0}, "Cl 3p": {"electrons_per_atom": 5.5, "centre_eV": -1.66, "lower_mark_eV": -3.7, "upper_mark_eV": -0.2}}, "shares_within_0.3_eV_of_the_valence_band_top_percent": {"Pd 4d": 40, "Cl 3p": 39, "C 2p": 19, "the rest": 2}, "shares_within_0.3_eV_of_the_conduction_band_bottom_percent": {"Pd 4d": 38, "Cl 3p": 22, "N 2p": 15, "C 2p": 13, "H 1s": 2, "the rest": 11}, "shares_of_the_highest_filled_state_percent": {"Cl 3p": 45, "Pd 4d": 43, "C 2p": 11, "the rest": 1}, "shares_of_the_lowest_empty_state_percent": {"Pd 4d": 41, "Cl 3p": 22, "N 2p": 15, "C 2p": 9, "H 1s": 2, "the rest": 12}}, "structure": {"cell": {"a": 6.476, "b": 6.981, "c": 10.695, "alpha": 72.93, "beta": 88.46, "gamma": 76.5}, "sites": [["N", "2i", 0.2397, 0.7626, 0.0937], ["H", "2i", 0.0439, 0.8768, 0.4126], ["H", "2i", 0.0102, 0.3401, 0.3647], ["H", "2i", 0.0463, 0.6559, 0.2408], ["H", "2i", 0.2426, 0.0004, 0.7568], ["H", "2i", 0.241, 0.4237, 0.9307], ["H", "2i", 0.2975, 0.6728, 0.7204], ["H", "2i", 0.3527, 0.6956, 0.5145], ["H", "2i", 0.4044, 0.9172, 0.2951], ["H", "2i", 0.4536, 0.8564, 0.9546], ["Pd", "1a", 0, 0, 0], ["C", "2i", 0.1065, 0.1658, 0.5643], ["C", "2i", 0.1368, 0.2877, 0.4399], ["C", "2i", 0.2067, 0.6299, 0.207], ["C", "2i", 0.2701, 0.094, 0.6601], ["C", "2i", 0.3326, 0.3383, 0.4099], ["C", "2i", 0.3699, 0.4716, 0.2807], ["C", "2i", 0.3953, 0.4102, 0.8879], ["C", "2i", 0.4282, 0.5477, 0.7707], ["C", "2i", 0.435, 0.7452, 0.0466], ["C", "2i", 0.4662, 0.1414, 0.6311], ["C", "2i", 0.4965, 0.2626, 0.507], ["Cl", "2i", 0.0774, 0.1861, 0.1324]], "relaxed_in": "r²SCAN+rVV10", "starting_structure": "a measured one from the Crystallography Open Database"}, "ground_state": {"method": "r²SCAN+rVV10", "program": "our DFT code", "energy_above_hull_meV_per_atom": 199, "magnetic_order": "none"}, "notes_on_the_results": {"notes": ["What a shell has below the lowest energy that is counted, as in the 2s bands of N, O and F, is left out, so its count can be short. That limit may run through a band here, so the marks and centres of N 2p may depend on it.", "The remaining notes are on the crystal's structure and ground state.", "Its volume ends 5% smaller than in the measured structure from which it began. The calculation leaves out thermal and zero-point expansion."]}, "run_times": {"this_property": ["Our DFT code, r²SCAN+rVV10 single point with density of states (45 atoms, 48 k-points, 486-point k-mesh for the density of states): 71 s on 16 vCPUs (AMD EPYC)."]}}